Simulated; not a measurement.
{"formula": "CaLaAgSi3", "space_group": "Fmmm", "property": "orbital make-up of the electronic states", "method": {"name": "r²SCAN, with Löwdin's projections of the states", "program": "our DFT code", "known_error": "In our tests on 61 crystals, our DFT code and VASP agreed within 0.05 eV on a centre and 1 point on a share nine times in ten, but another choice of orbitals often changes a share by 10 to 60% of itself, and typically moves a centre by 0.1 eV, or by 0.3 for an early metal's d and 0.7 for a metal's p."}, "notes": ["Our DFT code projects the states on free atoms' orbitals, made orthogonal by Löwdin's method, and our own script averages over energy, so counts and shares are approximate.", "A shell's centre is the mean energy of the middle 80% of its filled states, over all its element's atoms, and its marks are the means around their 10% and 90% points. Its count includes its share of the bonds, so a formally empty shell has one too.", "Energies are from the Fermi level, and states are counted down to −12 eV, or −17 for La 5d and Si 3p. A shell may have gaps between its marks, so its centre is a mean and needn't be a level. Weight in a distant band can pull a mark far out, and the centre too.", "Densities of states are of both spins, and are converged to about 5%, except beside narrow peaks and in dips. Those at the Fermi level are averaged over about 0.1 eV, so beside a steep edge they take in its tail.", "The rest of the states lies in shells that aren't named, such as most elements' outer s, or in no orbital, as between the atoms. Most metals' empty p shells aren't projected on, so their neighbours' counts and shares take in part of that weight.", "The empty d shell of Ca is projected on for the shares, and not for the counts.", "The d shells of Ca and La are wide enough to take in part of the neighbours' states, so their weight in the filled states and at the Fermi level can be too high.", "The f shell of La is empty in the free atom, so its count is mixed in from other states, and its weight in the filled states and at the Fermi level depends much on the projection."], "values": {"filled_shells": {"La 5d": {"electrons_per_atom": 2.3, "centre_eV": -2.56, "lower_mark_eV": -8.0, "upper_mark_eV": -0.3}, "La 4f": {"electrons_per_atom": 0.2, "centre_eV": -2.1, "lower_mark_eV": -6.2, "upper_mark_eV": -0.3}, "Ag 4d": {"electrons_per_atom": 9.7, "centre_eV": -5.96, "lower_mark_eV": -6.8, "upper_mark_eV": -4.9}, "Si 3p": {"electrons_per_atom": 3.1, "centre_eV": -3.29, "lower_mark_eV": -7.3, "upper_mark_eV": -1.2}}, "states_at_the_fermi_level_per_eV_per_atom": 0.41, "mean_states_per_eV_per_atom_in_ranges_from_the_fermi_level": {"−1.5 to 0 eV": 0.34, "−0.3 to 0 eV": 0.37, "0 to 0.3 eV": 0.38, "0 to 1.5 eV": 0.47}, "shares_at_the_fermi_level_percent": {"La 5d": 37, "Si 3p": 23, "Ca 3d": 21, "La 4f": 3, "Ag 4d": 2, "the rest": 15}, "states_at_the_fermi_level_per_eV_per_atom_of_its_element": {"Ca 3d": 0.51, "La 5d": 0.9, "La 4f": 0.08, "Ag 4d": 0.045, "Si 3p": 0.19}}, "structure": {"cell": {"a": 8.336, "b": 8.784, "c": 14.483}, "sites": [["Ca", "8f", 0.25, 0.25, 0.25], ["La", "8h", 0, 0.2443, 0], ["Ag", "8i", 0, 0, 0.3302], ["Si", "8i", 0, 0, 0.1618], ["Si", "16n", 0.2464, 0, 0.0814]], "relaxed_in": "r²SCAN", "starting_structure": "a calculated one from the Open Quantum Materials Database"}, "ground_state": {"method": "r²SCAN", "program": "our DFT code", "energy_above_hull_meV_per_atom": 0, "magnetic_order": "none"}, "notes_on_the_results": {"notes": ["Within 1.5 eV of the Fermi level the density of states, per eV and atom and averaged over about 0.1 eV, is highest (0.80) at the upper end of that range. Within 1.5 eV of the Fermi level it is lowest (0.14) at −0.70 eV."]}, "run_times": {"this_property": ["Our DFT code, r²SCAN single point with density of states, 2 runs (12 atoms, 7×7×7 k-mesh, 12×12×12 k-mesh for the density of states): 37 to 44 s each on 16 vCPUs (AMD EPYC).", "Of these, the runs added for the analysis of the shells (methods run: r²SCAN) used 9.9 vCPU-minutes.", "Of these, the runs added for the analysis of the Fermi level (methods run: r²SCAN) used 12 vCPU-minutes.", "A calculation may also rest on runs that weren't added for it."]}}